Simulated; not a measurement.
{"formula": "PbS", "space_group": "Fm-3m", "property": "a dopant's or impurity's charge states, levels and formation energy", "of": {"defect": "Co on Pb's site"}, "series": ["Guests on Pb's site in PbS (Fm-3m)", "Co on Pb's site in different crystals"], "results": {"r²SCAN+rVV10": {"method": {"name": "r²SCAN+rVV10 supercell at one k-point, searched from several starting structures in PBEsol, corrected for its size, and set against HSE06's band edges, with the energies of the states that are stable or nearly so from a larger supercell of 128 atoms at four k-points", "program": "VASP 6.6.1 for the supercells and the alignment of the band edges, and our DFT code for the host's permittivities, gap in HSE06 and competing phases, with our own scripts for the search, the relaxations and the size correction", "known_error": "As it's run here, against 45 measured levels of 3d metals on a site (19 in Si or Ge), this method was 0.21 eV off on average, or 17% of the gap (101% at worst), and mostly too high, where guessing mid-gap is 24% off. Any that it didn't find in the gap (8) count as at its edge. That missed our pass mark, since it often mistook the change from one guest to another. As it's run here, 30 levels of 3d metals were 0.19 eV from measured ones on average, or 22% of their mean depth, and mostly too high. Any that it didn't find in the gap (1) count as at its edge. For impurities of all sorts it missed our pass mark in Ge, since it lacked over a fifth of the levels and it often mistook the change from one guest to another: 29 levels were 24% of the gap off on average, and mostly too high. The tests of the method as it's run here weren't blind: the calculation, and our rules for which values count, were refined after results on those cases had been seen, though nothing was fitted to them. With earlier builds and no larger supercell, a blind test passed our mark on 28 levels of Ti to Cu, nearly all in tetrahedral semiconductors, whose depths were 0.18 eV from measured ones on average (21% of the mean depth), though both in gaps of over 3.5 eV were 0.8 eV too high. Formation energies were checked only for 8 interstitial 3d metals in Si, and were 0.43 eV (16%) from measured ones on average, and mostly too low.", "formation_energies": "They are VASP's, all lowered by 0.05 eV, which is our DFT code's difference from it on single points at a charge of 0, each with its own elements. That is because VASP's PAW files here are lighter."}, "values": {"host_band_gap_in_HSE06_eV": 0.8, "stable_charges": [0, -1], "transition_levels": [{"charges": "0/-1", "above_valence_band_eV": 0.74, "below_conduction_band_eV": 0.06}], "formation_energy_with_fermi_level_at_valence_band_top_eV": {"0": 1.1, "-1": 1.85}, "formation_energy_with_fermi_level_in_mid_gap_eV": 1.1, "growth_for_these_energies": {"favours_the_defect": "most", "chemical_potentials_from_elements_at_0_K_eV": {"Co": 0.0, "Pb": -0.32}, "in_equilibrium_with": ["solid CoS from our own calculations"]}, "unpaired_electrons": {"0": 3, "-1": 2}}, "bader_charges": {"method": "Bader's partition of r²SCAN+rVV10's density in our DFT code, on VASP's structures and spins, in units of e. They are usually much smaller than formal charges.", "by_the_cell's_charge": {"0": {"guest": 0.96, "atom_that_it_replaces": 1.06, "nearest_neighbours": [{"element": "S", "count": 4, "mean_charge": -1.04, "in_the_perfect_crystal": -1.06}]}, "−1": {"guest": 0.62, "atom_that_it_replaces": 1.06, "nearest_neighbours": [{"element": "S", "count": 3, "mean_charge": -1.07, "in_the_perfect_crystal": -1.06}]}}}, "second_code": {"method": "Our DFT code repeated the stable states in r²SCAN+rVV10 as single points on VASP's structures and spins, with its own PAW files and its own energies of the elements. It then searched each for a lower electronic state, with the spin free and the atoms held. The structures, the band edges, any change in a larger supercell and any hydrogen-like estimate are taken from the first calculation, so those aren't checked.", "levels_above_valence_band": {"(0/−1)": {"VASP_eV": 0.74, "dft_eV": 0.75, "difference_as_percent_of_the_gap": 1.2}}, "formation_energy_from_the_elements_in_mid_gap": {"VASP_eV": 1.48, "dft_eV": 1.42, "difference_as_percent": -3.5}, "search_by_charge": {"0": "It found no state more than 0.05 eV lower.", "−1": "It found no state more than 0.05 eV lower."}}}, "HSE06": {"method": {"name": "HSE06 supercell at one k-point, with the atoms relaxed from where r²SCAN+rVV10 left them after a search in PBEsol, and corrected for its size, with r²SCAN+rVV10's changes of energy in a larger supercell of 128 atoms at four k-points", "program": "Our DFT code, after the semilocal runs in VASP 6.6.1, with our own scripts for the search, the relaxations and the size correction", "known_error": "As it's run here, against 45 measured levels of 3d metals on a site (19 in Si or Ge), this method was 0.18 eV off on average, or 16% of the gap (101% at worst), where guessing mid-gap is 24% off. Any that it didn't find in the gap (7) count as at its edge. That missed our pass mark, since it often mistook the change from one guest to another. As it's run here, 30 levels of 3d metals were 0.18 eV from measured ones on average, or 21% of their mean depth. Any that it didn't find in the gap (5) count as at its edge. For impurities of all sorts it missed our pass mark in Ge, since it lacked over a fifth of the levels and it often mistook the change from one guest to another: 30 levels were 24% of the gap off on average, and mostly too high. The tests of the method as it's run here weren't blind: the calculation, and our rules for which values count, were refined after results on those cases had been seen, though nothing was fitted to them."}, "values": {"host_band_gap_eV": 0.8, "stable_charges": [0], "transition_levels": []}}, "DD-RSH-CAM": {"method": {"name": "DD-RSH-CAM supercell at one k-point, with the atoms relaxed from where r²SCAN+rVV10 left them after a search in PBEsol, and corrected for its size, with r²SCAN+rVV10's changes of energy in a larger supercell of 128 atoms at four k-points", "program": "Our DFT code, after the semilocal runs in VASP 6.6.1, with our own scripts for the search, the relaxations and the size correction", "known_error": "As it's run here, against 42 measured levels of 3d metals on a site (19 in Si or Ge), this method was 0.23 eV off on average, or 19% of the gap (89% at worst), where guessing mid-gap is 24% off. Any that it didn't find in the gap (7) count as at its edge. That missed our pass mark, since it often mistook the change from one guest to another. It gave no value for 3 more. As it's run here, 27 levels of 3d metals were 0.44 eV from measured ones on average, or 51% of their mean depth. We count that as a miss. Any that it didn't find in the gap (7) count as at its edge. It gave no value for 3 more, which may be the harder ones. For impurities of all sorts it missed our pass mark in Ge, since it lacked over a fifth of the levels and it often mistook the change from one guest to another: 30 levels were 23% of the gap off on average, and mostly too high. The tests of the method as it's run here weren't blind: the calculation, and our rules for which values count, were refined after results on those cases had been seen, though nothing was fitted to them."}, "values": {"host_band_gap_eV": 0.59, "stable_charges": [0], "transition_levels": []}}}, "formation_energy_from_the_elements_in_mid_gap": {"about": "The guest comes from its element at 0 K, and any atom that it replaces returns to its own, so no compound limits their chemical potentials. The Fermi level is in the middle of HSE06's gap, and each method has its own lowest charge there. The elements have r²SCAN's structures and magnetic orders in each method, but for weak moments and moves worth under 0.05 eV, and any change that r²SCAN found in a larger supercell is added in each. Unless it's noted otherwise, the r²SCAN and rev-vdW-DF2 values are VASP's, shifted by our DFT code's difference from it on single points in r²SCAN. The HSE06 value comes from the same code and supercells as its levels, with no dispersion forces. The rev-vdW-DF2 value comes from single points in VASP on r²SCAN's structures and spins, at each charge within 0.5 eV of the lowest in r²SCAN. HSE06's and rev-vdW-DF2's formation energies haven't been checked against measurements. HSE06's value rests on elemental Co, and a hybrid is poorly suited to a magnetic metal.", "r²SCAN+rVV10": {"program": "VASP, shifted towards our DFT code", "charge": 0, "energy_eV": 1.42}, "HSE06": {"program": "our DFT code", "charge": 0, "energy_eV": 0.13, "by_charge_with_fermi_level_at_valence_band_top_eV": {"0": 0.13}}, "rev-vdW-DF2": {"program": "VASP, shifted towards our DFT code", "charge": 0, "energy_eV": 1.99}, "agreement": {"on_the_sign": "they agree", "spread_eV": 1.86, "spread_as_percent_of_the_mean_size": 158}}, "explaining_quantities": {"about": "These are for the first supercell, and the charges that came out stable, except those whose energy is only an estimate. Each functional relaxes from the last one's structure, and stops once it's predicted to gain under 8 meV more (16 in r²SCAN, after its first step), so distances may be a few hundredths of an Å off its own minimum, or still the last one's. One k-point can split bonds that should be equal, by as much as 6% for a soft centre in a narrow gap, and so a splitting of that size doesn't show a real distortion. A guest's move off its site may be false too. Orbitals are Kohn–Sham ones at the supercell's one k-point, which misses the band edges, and count from that functional's own valence-band top with no correction for the cell's charge, so they aren't transition levels. The nearest atoms needn't all be bonded.", "host_band_edges_on_r²SCAN+rVV10's_structure_with_the_mean_potentials_aligned": {"r²SCAN+rVV10": {"valence_band_top_eV": 0.0, "conduction_band_bottom_eV": 0.6}, "HSE06": {"valence_band_top_eV": -0.15, "conduction_band_bottom_eV": 0.66}}, "host_static_permittivity_in_r²SCAN_principal_values": [217.1, 217.1, 217.1], "r²SCAN+rVV10": {"moments_and_shares": "within VASP's atomic spheres", "nearest_atoms_of_the_replaced_atom_Å": {"S": [2.97, 2.97, 2.97, 2.97, 2.97, 2.97]}, "by_charge": {"0": {"nearest_atoms_Å": {"S": [2.37, 2.37, 2.37, 2.37, 3.62, 3.62]}, "guest_off_its_site_Å": 0.65, "largest_move_of_a_host_atom_Å": 0.72, "the_cell's_moment_μB": 3, "moment_on_the_guest_μB": 2.45, "highest_filled_orbital": {"eV": -0.39, "percent_on_the_guest": 4}, "lowest_empty_orbital": {"eV": 0.87, "percent_on_the_guest": 65}}, "-1": {"nearest_atoms_Å": {"S": [2.31, 2.31, 2.32], "Pb": [3.23, 3.24, 3.31]}, "guest_off_its_site_Å": 1.23, "largest_move_of_a_host_atom_Å": 0.23, "the_cell's_moment_μB": 2, "moment_on_the_guest_μB": 1.92, "highest_filled_orbital": {"eV": 0.16, "percent_on_the_guest": 78}, "lowest_empty_orbital": {"eV": 0.97, "percent_on_the_guest": 8}}}}, "HSE06": {"moments_and_shares": "Hirshfeld's and Voronoi's, in our DFT code", "nearest_atoms_of_the_replaced_atom_Å": {"S": [2.97, 2.97, 2.97, 2.97, 2.97, 2.97]}, "by_charge": {"0": {"nearest_atoms_Å": {"S": [2.4, 2.4, 2.4, 2.4, 3.59, 3.59]}, "guest_off_its_site_Å": 0.6, "largest_move_of_a_host_atom_Å": 0.68, "the_cell's_moment_μB": 3, "moment_on_the_guest_μB": 2.62, "highest_filled_orbital": {"eV": -0.49, "percent_on_the_guest": 1}, "lowest_empty_orbital": {"eV": 1.21, "percent_on_the_guest": 2}}}}, "DD-RSH-CAM": {"moments_and_shares": "Hirshfeld's and Voronoi's, in our DFT code", "nearest_atoms_of_the_replaced_atom_Å": {"S": [2.97, 2.97, 2.97, 2.97, 2.97, 2.97]}, "by_charge": {"0": {"nearest_atoms_Å": {"S": [2.45, 2.45, 2.45, 2.45, 3.48, 3.48]}, "guest_off_its_site_Å": 0.52, "largest_move_of_a_host_atom_Å": 0.6, "the_cell's_moment_μB": 3, "moment_on_the_guest_μB": 2.81, "highest_filled_orbital": {"eV": -0.53, "percent_on_the_guest": 1}, "lowest_empty_orbital": {"eV": 1.03, "percent_on_the_guest": 1}}}}}, "structure": {"host": {"relaxed_in": "r²SCAN+rVV10", "relaxed_by": "our DFT code", "cell": {"a": 5.942}, "sites": [["Pb", "4a", 0, 0, 0], ["S", "4b", 0.5, 0.5, 0.5]], "starting_structure": "a measured one from the Crystallography Open Database"}, "defect_in_r²SCAN+rVV10": {"supercell_vectors_Å": [[8.913, 0.0, -8.913], [0.0, 8.913, -8.913], [8.913, 8.913, 0.0]], "the_16_nearest_atoms_from_the_guest_by_charge_Å": {"0": [["S", 2.33, 0.0, -0.44], ["S", -0.44, 0.0, 2.33], ["S", -0.52, -2.26, -0.52], ["S", -0.52, 2.26, -0.52], ["S", -3.59, 0.0, -0.48], ["S", -0.49, 0.0, -3.59], ["Pb", 2.6, 0.01, 2.6], ["Pb", -0.4, -2.94, 2.53], ["Pb", 2.54, -2.93, -0.41], ["Pb", 2.53, 2.95, -0.41], ["Pb", -0.4, 2.96, 2.53], ["Pb", -3.38, 0.01, 2.51], ["Pb", 2.52, 0.01, -3.39], ["Pb", -3.32, -2.86, -0.42], ["Pb", -0.42, -2.87, -3.32], ["Pb", -3.32, 2.88, -0.42]], "-1": [["S", -0.73, 0.68, -2.08], ["S", 2.09, 0.65, 0.73], ["S", -0.74, -2.08, 0.73], ["Pb", 2.27, 0.64, -2.21], ["Pb", -0.65, -2.29, -2.19], ["Pb", 2.28, -2.29, 0.74], ["S", -3.81, 0.69, 0.74], ["S", -0.76, 3.8, 0.73], ["S", -0.73, 0.7, 3.83], ["S", 2.26, -2.33, -2.29], ["Pb", -0.68, 3.64, -2.12], ["Pb", -3.66, 0.68, -2.16], ["Pb", -3.64, -2.22, 0.77], ["Pb", 2.23, 3.64, 0.77], ["Pb", 2.23, 0.68, 3.71], ["Pb", -0.69, -2.23, 3.72]]}}}, "notes": {"on all the methods": ["Charges from +3 to −3 were calculated, in a supercell of 54 atoms whose images lie 12.6 Å apart. There, at one mean-value k-point, away from Γ, VASP relaxed 84 defect structures with PBEsol, and then, with r²SCAN+rVV10, the best at each charge that the defect held. A relaxation stops, often at its first step in the second functional, once it is predicted to gain under 4 meV more in the first or 8 meV in the second (16 after its first step), and that gain is counted. One that runs out of steps may have up to 50 meV left. The size correction (after Kumagai and Oba) uses a static permittivity of over 200. Of the structures in PBEsol, 36 began from random distortions, at charges of +1, 0 and −1. Where PBEsol left other forms near the best there, the lowest few were relaxed in r²SCAN+rVV10 too. Last, four in PBEsol began from the best structure of a nearby charge. That stage found no clearly lower state that is counted. Since the first supercell's size can decide between close structures, three more of them, at charges of 0 and −1, were relaxed in r²SCAN+rVV10 in a larger one too. No clearly lower state came of that.", "Only the nearest neighbours are listed, so longer bonds may be left out.", "Every value leaves out spin–orbit coupling, which in r²SCAN+rVV10 narrows the host's gap by 0.48 eV (82%).", "The host was relaxed with its symmetry kept. On a coarser k-mesh that both codes took, VASP's gap with the supercell's PAW files differs from our DFT code's in HSE06 by +0.011 eV (+1.4%), and in DD-RSH-CAM by +0.051 eV (+8.7%). The conduction-band bottom is set by our DFT code's gap, so depths below it from VASP's cells would change by as much against VASP's own.", "DD-RSH-CAM's share of exact exchange comes from the electronic permittivity in r²SCAN, and wasn't made self-consistent. Fitted to the screening in the random-phase approximation on r²SCAN's bands, its inverse range is 1.22 Å⁻¹.", "Spin–orbit coupling closes the host's gap in r²SCAN, or nearly does, and may invert its bands, so that gap's change may understate how far the edges move.", "The search can still miss a lower structure. In 91 settled defects of a random sample, twelve further random starting structures at each charge that they held lowered the least energy at some Fermi level by over 0.1 eV in 11, in r²SCAN's first supercell. The median of those falls was 0.4 eV (17% of the gap), and the largest 1.9 eV. Counting unstable charges too, 27 of 424 states fell by over 0.1 eV. This record's values include no such further random structures.", "To scale any error here, 0.1 eV is 12% of this crystal's gap in HSE06. The tests and other runs of ours that the methods' notes cite mostly used earlier builds of the programs."], "on r²SCAN+rVV10": ["Aligned by the mean electrostatic potential, HSE06's valence-band top lies 0.15 eV below r²SCAN+rVV10's, and its conduction-band bottom 0.06 eV above r²SCAN+rVV10's, whose gap is 0.60 eV with the supercell's settings. Unless it is said below, a deep level stays put while those edges move, so its depth changes by that edge's shift.", "With r²SCAN+rVV10, VASP also relaxed the states that are stable or nearly so in a larger supercell, of 128 atoms whose images lie 16.8 Å apart, and corrected them likewise. That changed their energies by +0.22 eV at 0 and +0.15 eV at −1. In that cell they and the perfect crystal were last relaxed with four k-points in place of one, which by itself changed their energies by up to 0.05 eV. The results include those changes, while the structures are the first cell's. Any other charge takes the change of the nearest one that was repeated. Counting from the valence-band top, the first cell alone gave no level in the gap. A still larger cell might move the formation energy by up to as much again, either way.", "No positive state was found to be stable in the gap (though the crossing (+1/0) lies only 0.34 eV inside the valence band).", "At a charge of 0, with three unpaired electrons and 90% of the atoms' spin on one Co, it has 4 S at 2.37 Å, where Pb had 6 S at 2.97 Å (of which 2 S are now 3.62 Å away), and lies 0.7 Å off the site, and 2 S atoms have moved 0.7 Å towards the defect's site. At a charge of −1, with two unpaired electrons and 97% of the atoms' spin on one Co, it has 3 S at 2.32 Å, where Pb had 6 S at 2.97 Å (of which 3 S are now 3.95 Å away), and lies 1.2 Å off the site.", "Where Co has a partly filled d or f shell, its levels are less sure, since r²SCAN misplaces such a shell.", "With the Fermi level at the valence-band top, the formation energy is 4.68 eV at a charge of −3. By these runs that charge is never stable, and in a larger cell the defect may not keep it.", "The level (0/−1) lies so near the conduction-band bottom that the charge −1 may not be stable.", "The chemical potentials rest on energies at 0 K in r²SCAN+rVV10, by our DFT code, of the elements, the host and any competing phases, each relaxed within its symmetry and searched for lower magnetic states in small cells. Those phases were picked from lists of known and predicted crystals by earlier calculations and learned potentials' estimates, so one may have been missed. Unmeasured cells that seem to be only the host with a little of the guest weren't counted.", "The formation energy depends only on the difference between the two chemical potentials, and other pairs may give the same."], "on HSE06": ["Our DFT code then relaxed the perfect cell and four of the defect's structures in HSE06, on the same lattice but without dispersion forces. The perfect cell's atoms hardly moved. The valence-band top is the perfect cell's highest level, moved by HSE06's step from its k-point to the true top, and the gap of 0.8 eV is HSE06's by our DFT code.", "At each structure's end our DFT code searched for a lower electronic state, with the net spin free. The atoms were held in that search, so it can miss a state that is lower only once they have moved. At a charge of −3 it found a state 1.36 eV lower, with a net moment of 2.0 μB, which isn't counted, since a carrier is in a band or a wide orbital there, which gains too much by exchange with itself in so small a cell.", "With r²SCAN+rVV10, VASP also relaxed the states that are stable or nearly so in a larger supercell, of 128 atoms whose images lie 16.8 Å apart, and corrected them likewise. That changed their energies by +0.22 eV at 0 and +0.15 eV at −1. In that cell they and the perfect crystal were last relaxed with four k-points in place of one, which by itself changed their energies by up to 0.05 eV. HSE06 wasn't run in that cell, and its energies at those charges are given the same changes. Any other charge takes the change of the nearest one that was repeated.", "The defect is neutral at every Fermi level, with no level found in the gap. No positive state was found to be stable in the gap. No negative state was found to be stable in the gap (though the crossing (0/−1) lies only 0.18 eV inside the conduction band).", "Counting from the valence-band top, the study from r²SCAN+rVV10's energies, in the same gap, has (0/−1) at 0.74 eV.", "At a charge of 0, with three unpaired electrons and 87% of the atoms' spin on one Co, it has 4 S at 2.40 Å, where Pb had 6 S at 2.97 Å (of which 2 S are now 3.59 Å away), and lies 0.6 Å off the site.", "In HSE06 some of the charge is in a band at a charge of +1, so that state is left out.", "The defect's own relaxation in HSE06 gained 0.03 eV at 0, 0.03 eV at −1 and 0.18 eV at −3.", "Where Co has a partly filled d or f shell, its levels are less sure, since its starting structures and spins come from semilocal functionals, and a hybrid too can misplace such a shell."], "on DD-RSH-CAM": ["Our DFT code then relaxed the perfect cell and four of the defect's structures in DD-RSH-CAM, on the same lattice but without dispersion forces. The perfect cell's atoms hardly moved. The valence-band top is the perfect cell's highest level, moved by DD-RSH-CAM's step from its k-point to the true top, and the gap of 0.6 eV is DD-RSH-CAM's by our DFT code. DD-RSH-CAM's share of exact exchange falls from 100% at short range to 7% at long range, which is the inverse of the crystal's electronic permittivity, and is half way between at 0.4 Å.", "At each structure's end our DFT code searched for a lower electronic state, with the net spin free. The atoms were held in that search, so it can miss a state that is lower only once they have moved. At a charge of −1 it found a state 0.52 eV lower, with a net moment of 2.0 μB, which isn't counted, since a carrier is in a band or a wide orbital there, which gains too much by exchange with itself in so small a cell.", "With r²SCAN+rVV10, VASP also relaxed the states that are stable or nearly so in a larger supercell, of 128 atoms whose images lie 16.8 Å apart, and corrected them likewise. That changed their energies by +0.22 eV at 0 and +0.15 eV at −1. In that cell they and the perfect crystal were last relaxed with four k-points in place of one, which by itself changed their energies by up to 0.05 eV. DD-RSH-CAM wasn't run in that cell, and its energies at those charges are given the same changes. Any other charge takes the change of the nearest one that was repeated.", "The defect is neutral at every Fermi level, with no level found in the gap. No positive state was found to be stable in the gap. No negative state was found to be stable in the gap.", "Counting from the valence-band top, the study from r²SCAN+rVV10's energies, in HSE06's gap of 0.8 eV, has (0/−1) at 0.74 eV. That puts (0/−1) 0.06 eV below HSE06's conduction-band bottom.", "At a charge of 0, with three unpaired electrons and 94% of the atoms' spin on one Co, it has 4 S at 2.45 Å, where Pb had 6 S at 2.97 Å (of which 2 S are now 3.48 Å away), and lies 0.5 Å off the site.", "In DD-RSH-CAM some of the charge is in a band at a charge of +1 and −3, so those are left out.", "The defect's own relaxation in DD-RSH-CAM gained 0.10 eV at 0 and 0.07 eV at −1.", "Where Co has a partly filled d or f shell, its levels are less sure, since its starting structures and spins come from semilocal functionals, and a hybrid too can misplace such a shell."]}, "run_times": ["HSE06 single point, with a search for lower states, in our DFT code (54 atoms): 231 s on 8 vCPUs (AMD EPYC).", "HSE06 relaxation, with a search for lower states, in our DFT code, 6 runs (54 atoms): 129 to 2,282 s each on 8 vCPUs (AMD EPYC).", "HSE06 band edges of the host in our DFT code (2 atoms): 14 s on 16 vCPUs (Intel Xeon).", "DD-RSH-CAM single point, with a search for lower states, in our DFT code (54 atoms): 337 s on 8 vCPUs (Intel Xeon).", "DD-RSH-CAM relaxation, with a search for lower states, in our DFT code, 5 runs (54 atoms): 264 to 8,910 s each on 8 vCPUs (AMD EPYC, Intel Xeon).", "DD-RSH-CAM band edges of the host in our DFT code (2 atoms): 18 s on 16 vCPUs (Intel Xeon).", "HSE06 single point of a reference in our DFT code, 2 runs (1 to 2 atoms): 17 to 239 s each on 8 vCPUs (AMD EPYC, Intel Xeon).", "r²SCAN+rVV10 single point, with a search for lower states, in our DFT code, 3 runs (54 atoms): 73 to 152 s each on 8 vCPUs (AMD EPYC).", "r²SCAN+rVV10 single point of a reference in our DFT code, 2 runs (1 to 2 atoms): 3 to 22 s each on 8 vCPUs (AMD EPYC)."]}